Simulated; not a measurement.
{"step": "Ru(chd)(CO)2* → Ru(chd)(CO)* + CO*", "abbreviations": {"chd": "1,3-cyclohexadiene, C6H8"}, "face": "Ru(0001)", "about": "Part of a network of reactions for the thermal atomic layer deposition of Ru on itself. The slab was cut from the crystal at rev-vdW-DF2's lattice (a = 2.711, c = 4.276 Å), and is 6.4 Å thick, with its lowest 50% of atoms held. In rev-vdW-DF2's tests of this slab with Cl, CO and an adatom, a finer k-mesh than the energies' moved an energy of adsorption by up to 0.01 eV (0.5%), a wider cell (where the site was the same) by 0.01 eV (0.6%), and more held layers by 0.07 eV (3.3%), where the percentages are of those energies' mean size.", "method": "Plane-wave PAW DFT in our DFT code. rev-vdW-DF2 made the structures and vibrations, from starts that learned potentials proposed, and r²SCAN+rVV10, optB88-vdW and RPBE are single points on those structures. optB88-vdW is close kin to rev-vdW-DF2, so their agreement shows little, and RPBE has no dispersion, so it binds large fragments too weakly. A star marks what is adsorbed. Each fragment is alone in its cell on a clean face, where a film that grows is crowded and rough. Energies are electronic, with no zero-point energy unless they say so. The slab is Ru100, with its lowest 50 atoms held, in a cell of 1.59 nm² by 25 Å, with a dipole correction. Its k-mesh is 2×2 shifted for structures and 3×3 shifted for energies, which are extrapolated from a Gaussian smearing of 0.2 eV. Each energy had a search for lower electronic states. rev-vdW-DF2's also tested for a magnet, and the other methods have spin only where it found one. Wavenumbers are with the slab held still, so by the reduced mass the stretch of a bond to one of its atoms is too low, by up to about half where that atom is much the lighter. Reactants and products are each at their lowest found, and apart, from runs that aren't among those timed here. Atoms count as bonded within 1.22 times the sum of their covalent radii plus 0.1 Å, and hollows of different stacking aren't told apart.", "search": "The learned potential PET-MAD began 18 scans and 40 guesses with the bonds half made, and refined the lowest, which it also tried at 24 other places. DFT tried 3 of the lowest paths, and a lower one may exist. Moves between sites and conformers are taken to be faster than the step. One calculator jumped between all these structures, which is the likely cause of any warning on its trajectory's energy.", "known_errors": ["Against 15 barriers of small molecules on Ru, Rh, Ir and NiAl, derived from measurements (three are those of functionals that match molecular beams, one of them RPBE), the mean absolute error was 0.41 eV (46% of the mean size) in rev-vdW-DF2, 0.50 (55%) in r²SCAN+rVV10, 0.35 (39%) in optB88-vdW and 0.16 (18%) in RPBE. On average rev-vdW-DF2 put the 7 from the gas 0.56 eV (77%) too low, the 5 splittings on the surface 0.29 eV (31%) too low and the 3 recombinations 0.28 eV (22%) too high. In rev-vdW-DF2, 29 differences between them of over 0.2 eV (0.87 on average) were 58% off, and 86% had the right sign. So rev-vdW-DF2 missed our pass mark (0.2 eV and 25%, with differences under 50% off and 85% right in sign). RPBE met it. Trends between faces are barely tested. No measured case had a halogen, a precursor or a large ligand, or was on Mo or a silicide.", "In all 26 whole reactions that were checked against tabulated enthalpies (of metal halides, carbonyls and RuO₄), all four methods put the way from the gaseous precursor to the film too far uphill, by a mean 1.6 to 1.9 eV a molecule (47% to 57% of the mean size). Their spread doesn't show this error, and how it's shared among the steps is unknown.", "A random 162 steps were searched again on PET-MAD alone, about three times as hard and from another seed. In rev-vdW-DF2 its top was over 0.1 eV lower (about 14% of a typical barrier) in 24, and that much higher in 11. Only 10 of the lower ones were converged saddles that lead to the products, and those were at most 0.5 eV lower.", "As a test of the program alone, VASP made r²SCAN+rVV10 single points on the same structures for 1099 steps of smaller fragments without spin. Its barriers differed from our DFT code's by a mean 0.004 eV (0.6% of their mean size), and by at most 0.03."], "outcome": "The top is a saddle that was converged on DFT's forces, with a negative curvature along its mode. DFT relaxations from its two sides gave the structures before and after it. Those could stop at 0.05 eV/Å, so either may be a shelf and no true minimum.", "top_above_the_reactants_eV": {"rev-vdW-DF2": 0.36, "r²SCAN+rVV10": 0.42, "optB88-vdW": 0.23, "RPBE": 0.27, "range": "0.19 eV, 59% of their mean size (0.19 eV without RPBE)"}, "reaction_energy_eV": {"rev-vdW-DF2": -0.08, "r²SCAN+rVV10": -0.19, "optB88-vdW": -0.04, "RPBE": 0.28, "range": "0.47 eV, 319% of their mean size (0.15 eV without RPBE)", "signs": "differ, but only by RPBE's"}, "rates": {"about": "By transition-state theory, at kT/h over the highest in free energy of the top and the two sides, with no tunnelling, diffusion or count of equivalent paths. Where two fragments meet, a constant is per site, and is to be multiplied by both coverages. The adsorbate's atoms vibrate harmonically on a rigid slab, with imaginary modes and those under 50 cm⁻¹ raised to that, which understates the entropy of what is loosely bound.", "°C": [200, 300, 400], "forward": {"rev-vdW-DF2_zero_point_change_to_the_top_eV": -0.03, "rev-vdW-DF2_prefactor_over_the_top_at_300_°C_per_s": "1.4e+13", "log10_rate_constant_per_s": {"rev-vdW-DF2": [9.6, 10.2, 10.7], "r²SCAN+rVV10": [9.0, 9.8, 10.3], "optB88-vdW": [11.0, 11.4, 11.7], "RPBE": [10.6, 11.1, 11.4], "range": [2.0, 1.6, 1.4], "range_without_RPBE": [2.0, 1.6, 1.4]}}, "backward": {"rev-vdW-DF2_zero_point_change_to_the_top_eV": 0.09, "rev-vdW-DF2_prefactor_over_the_top_at_300_°C_per_s": "7.3e+12", "log10_rate_constant_per_s": {"rev-vdW-DF2": [7.2, 8.2, 8.9], "r²SCAN+rVV10": [5.4, 6.7, 7.6], "optB88-vdW": [9.0, 9.7, 10.1], "RPBE": [12.1, 12.2, 12.3], "range": [6.7, 5.5, 4.7], "range_without_RPBE": [3.6, 3.0, 2.5]}}}, "in_rev-vdW-DF2": {"apart": {"Ru(chd)(CO)2*": "Ru to 3 Ru; C to 3 Ru (×2); O to 1 Ru (×2)", "Ru(chd)(CO)*": "Ru to 4 Ru; C to 3 Ru (×2); H to 1 Ru; C to 1 Ru (×2); O to 1 Ru", "CO*": "C to 1 Ru"}, "along_the_path": {"before": {"eV_against_the_top_on_the_structures_mesh": -0.05, "parting_Ru1–C18_Å": 2.05, "bonded": "Ru to 3 Ru; C to 1 Ru (×2)"}, "top": {"eV_against_the_top_on_the_structures_mesh": 0.0, "parting_Ru1–C18_Å": 2.22, "bonded": "Ru to 3 Ru; C to 1 Ru (×2)"}, "after": {"eV_against_the_top_on_the_structures_mesh": -0.11, "parting_Ru1–C18_Å": 3.14, "bonded": "Ru to 4 Ru; C to 2 Ru; O to 1 Ru; C to 1 Ru"}}, "at_the_top": {"bonds_to_the_slab_Å": {"Ru1–Ru(s)": [2.6, 2.63, 2.74], "C16–Ru(s)": [2.02], "C18–Ru(s)": [1.96]}, "own_bonds_Å": {"Ru1–C2": 2.18, "Ru1–C4": 2.19, "C2–C4": 1.42, "Ru1–C6": 2.27, "C4–C6": 1.43, "C6–C8": 1.51, "C8–C11": 1.53, "Ru1–C14": 2.25, "C2–C14": 1.43, "C11–C14": 1.5, "Ru1–C16": 2.03, "C16–O17": 1.2, "Ru1–C18": 2.22, "C18–O19": 1.18}, "bader_charge_e": -0.42, "bader_charges_e": {"Ru1": 0.5, "C2": -0.09, "C4": -0.09, "C6": -0.11, "C8": 0.05, "C11": 0.05, "C14": -0.1, "C16": 0.65, "O17": -1.12, "C18": 0.72, "O19": -1.11}, "work_function_eV": {"clean": 5.29, "with_it": 4.74}, "d_band_centre_of_the_bonded_atoms_when_clean_eV": -1.46, "largest_move_of_a_slab_atom_Å": 0.19, "wavenumbers_cm-1": "38i 38 55 60 82 105 123 145 174 174 196 245 254 304 332 353 387 410 421 445 478 523 540 597 747 806 830 847 876 910 921 969 984 1000 1065 1109 1126 1136 1189 1249 1287 1322 1375 1385 1389 1427 1433 1658 1781 2722 2750 2909 2922 3029 3035 3092 3107", "structure_Å": "Ru1 0.00 0.00 2.21; C2 0.68 -0.48 4.23; H3 1.31 0.26 4.74; C4 -0.74 -0.39 4.24; H5 -1.26 0.42 4.75; C6 -1.40 -1.33 3.40; H7 -2.47 -1.16 3.21; C8 -0.94 -2.76 3.32; H9 -1.37 -3.33 4.17; H10 -1.37 -3.24 2.41; C11 0.59 -2.85 3.30; H12 0.93 -3.37 2.37; H13 0.97 -3.48 4.13; C14 1.22 -1.49 3.37; H15 2.30 -1.46 3.19; C16 1.79 0.92 1.97; O17 2.81 1.14 2.57; C18 -1.73 1.38 2.10; O19 -2.30 1.90 3.00; Ru(s) -0.22 -1.34 -0.01; Ru(s) -1.54 1.02 0.19; Ru(s) 1.14 1.02 0.07"}}, "notes": ["Whatever has over nine atoms other than H is in a wider cell than the rest. Each energy is taken against its own cell's clean slab."], "doubts": ["Some of these results are doubtful; see the notes after them."], "notes_on_the_results": {"doubts": ["Ru(chd)(CO)* has a ring that lies on the slab, and holds its Ru by only one carbon, so it's well on the way to splitting."]}, "run_times": ["a search for a fragment's poses with the learned potential PET-MAD (119 atoms): 388 s on 16 vCPUs (AMD EPYC).", "a search for a step's saddles with the learned potential PET-MAD (119 atoms): 1,245 s on 16 vCPUs (AMD EPYC).", "rev-vdW-DF2 search for a saddle and its ends in our DFT code, with the learned potential PET-MAD choosing the steps (119 atoms): 1,516 s on 16 vCPUs (AMD EPYC).", "rev-vdW-DF2 relaxation of a slab in our DFT code (100 atoms): 82 s on 16 vCPUs (AMD EPYC).", "rev-vdW-DF2 single point on a slab in our DFT code, with a search for lower electronic states, 3 runs (100 to 119 atoms): 47 to 779 s each on 16 vCPUs (AMD EPYC).", "r²SCAN+rVV10 single point on a slab in our DFT code, with a search for lower electronic states, 2 runs (100 to 119 atoms): 266 to 454 s each on 16 vCPUs (AMD EPYC).", "optB88-vdW single point on a slab in our DFT code, with a search for lower electronic states, 2 runs (100 to 119 atoms): 78 to 103 s each on 16 vCPUs (AMD EPYC).", "RPBE single point on a slab in our DFT code, with a search for lower electronic states, 2 runs (100 to 119 atoms): 54 to 85 s each on 16 vCPUs (AMD EPYC).", "rev-vdW-DF2 force constants of an adsorbate by finite differences in our DFT code, 4 runs (119 atoms): 759 to 978 s each on 16 vCPUs (AMD EPYC)."]}